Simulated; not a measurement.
{"formula": "Sc2WO6", "space_group": "P4_2/mnm", "property": "point defect", "of": {"defect": "Sc on W's site"}, "method": {"name": "DD-RSH-CAM supercell at one k-point, with the atoms held where r²SCAN left them after a search in PBEsol, and corrected for its size", "program": "VASP 6.6.1, with our DFT code for the band gap and the permittivities, and pydefect 0.10.1 for the correction"}, "notes": ["Charges from −1 to −3 were calculated, in a supercell of 72 atoms whose images lie 9.5 Å apart. There, at one mean-value k-point, away from Γ, VASP relaxed ten defect structures with PBEsol, and then, with r²SCAN, the best at each charge that the defect held. A relaxation stops, often at its first step in the second functional, once it is predicted to gain under 4 meV more in the first or 8 meV in the second, and that gain is counted. One that runs out of steps may have up to 50 meV left. The size correction (after Kumagai and Oba) uses a static permittivity of 34.", "Where Sc has a partly filled d or f shell, its levels are less sure, since its structures and spins come from semilocal functionals, and a hybrid too can misplace such a shell.", "Each charge's spin was chosen at a k-point that splits degenerate levels, and in PBEsol unless another came close there, so a higher one may be the true one. Only the nearest neighbours are listed, so longer bonds may be left out.", "The remaining notes are on the crystal's structure and ground state.", "The gap in r²SCAN is typically 20 to 30% too narrow, by our tests.", "With spin–orbit coupling a gap in r²SCAN is usually too narrow, so it needn't be nearer the real one than the gap without."], "caution": "Some of these results are doubtful; see the notes after them.", "values": {"host_band_gap_eV": 4.87, "stable_charges": [0, -1, -2, -3], "further_charges_may_be_stable": true, "transition_levels": [{"charges": "0/-1", "above_valence_band_eV": null, "below_conduction_band_eV": null}, {"charges": "-1/-2", "above_valence_band_eV": 0.83, "below_conduction_band_eV": 4.04}, {"charges": "-2/-3", "above_valence_band_eV": 1.94, "below_conduction_band_eV": 2.93}]}, "structure": {"cell": {"a": 4.755, "c": 9.333}, "sites": [["Sc", "4e", 0, 0, 0.3336], ["W", "2a", 0, 0, 0], ["O", "4f", 0.2875, 0.2875, 0], ["O", "8j", 0.3102, 0.3102, 0.347]], "relaxed_in": "r²SCAN", "starting_structure": "a calculated one from the Alexandria database"}, "ground_state": {"method": "r²SCAN", "program": "our DFT code", "energy_above_hull_meV_per_atom": 9, "magnetic_order": "none"}, "notes_on_the_results": {"notes": ["VASP then ran DD-RSH-CAM on four of the defect's structures and on the perfect cell, with the atoms held. Those are the states that were stable in r²SCAN or might become so, with any other spin that lay lowest in PBEsol but that neither of the two could hold, and the hybrid hasn't tested any other charge. The valence-band top is the perfect cell's highest level, moved by r²SCAN's step from its k-point to the true top, and the gap of 4.9 eV is DD-RSH-CAM's by our DFT code. These values leave out spin–orbit coupling, which narrows the ground state's gap by 0.10 eV. DD-RSH-CAM's share of exact exchange falls from 100% at short range to 20% at long range, which is the inverse of the crystal's electronic permittivity, and is half way between at 0.3 Å. Where a band edge is made of d levels whose shell isn't full, DD-RSH-CAM's gap can be far too wide: by 1 to 3 eV in the monoxides from MnO to NiO (Liu et al., 2020, J. Phys.: Condens. Matter 32, 015502). In our tests it is 0.7 eV too wide in TiO₂, whose shell is empty, and in LiCoO₂, whose cobalt has no moment, it is 6.5 eV where HSE06 gives 4.2.", "As the Fermi level rises through the gap, the defect's charge goes from 0 to −1, then −2, then −3. (0/−1) isn't settled: at a charge of 0, a further hole may well be held like the one before it, but this method can't show by how much. (−1/−2) lies 0.83 eV above the valence-band top and 4.04 eV below the conduction-band bottom. (−2/−3) lies 1.94 eV above the valence-band top and 2.93 eV below the conduction-band bottom. It isn't known whether the defect can turn positive.", "Counting from the valence-band top, the study from r²SCAN's energies, in HSE06's gap of 3.9 eV, has (0/−1) not settled; (−1/−2) not settled; (−2/−3) at 0.94 eV. That puts (−2/−3) 2.99 eV below HSE06's conduction-band bottom. That study's energy at a charge of −2 isn't plain r²SCAN's, whose self-interaction tends to spread a carrier. The trapped hole's energy is taken from its orbital, as calculated in the same structure without that carrier. Not all of that study's levels are settled.", "At a charge of −3, it has 6 O at 2.08 Å, where W had 6 O at 1.92 Å. At a charge of −2, with one unpaired electron and 78% of the atoms' spin on one O, it has 6 O at 2.03 to 2.16 Å, where W had 6 O at 1.92 Å. At a charge of −1, with two unpaired electrons and 65% of the atoms' spin on two O, it has 6 O at 2.08 Å, where W had 6 O at 1.92 Å.", "At a charge of −1, DD-RSH-CAM leaves a force of 2.8 eV/Å, net of any in the perfect cell, on an atom, so that state might gain up to some tenths of an eV by relaxing. With self-interaction taken out, the study in r²SCAN traps a hole 0.94 eV from the valence-band top, at a charge of −2. Methods can differ by half an eV or more on such a carrier, even on one structure.", "The remaining notes are on the crystal's structure and ground state.", "The crystal lies 9 meV per atom above another structure of this formula, one built by analogy with a form of Sc₂TeO₆, in space group P321."], "on_the_method": {"known_error": "This sort of defect wasn't checked systematically, but donors' levels deeper than 0.1 eV were 0.4 eV from measured ones on average, and anion vacancies' 0.2 eV."}}, "run_times": {"this_property": ["Our DFT code, r²SCAN DFPT permittivity and Born charges with their ground state (18 atoms, 64 k-points, further k-points of its own for the field's response): 13 s on 16 vCPUs (AMD EPYC).", "Our DFT code, RPA@r²SCAN dielectric matrix at one q-point with its ground state (18 atoms, 4 k-points, 880 empty bands, 150 eV screening cutoff): 21 s on 16 vCPUs (AMD EPYC).", "Our DFT code, DD-RSH-CAM single point (18 atoms, 75 k-points): 41 s on 16 vCPUs (AMD EPYC).", "Our DFT code, DD-RSH-CAM's screened stand-in single point with band energies (18 atoms, 75 k-points, bands at 3 k-points): 92 s on 16 vCPUs (AMD EPYC).", "Our DFT code, r²SCAN single point (18 atoms, 75 k-points): 6 s on 4 vCPUs (AMD EPYC).", "Our DFT code, HSE06 single point with band energies (18 atoms, 75 k-points, bands at 3 k-points): 92 s on 16 vCPUs (AMD EPYC).", "Our DFT code, r²SCAN single point with band energies (18 atoms, 108 k-points, bands at 4 k-points): 9 s on 4 vCPUs (AMD EPYC).", "Our DFT code, r²SCAN DFPT Γ-point phonons, permittivity and Born charges with their ground state (18 atoms, 64 k-points, further k-points of its own for the field's response): 36 s on 16 vCPUs (AMD EPYC).", "pydefect, finite-size charge corrections, 22 runs: 2 to 4 s each on 4 vCPUs, summing to 61 s.", "Its runs, timed or not, include those on the perfect crystal, and the semilocal search for the defect's structures."]}}